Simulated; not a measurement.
{"formula": "MnSc2UO8", "space_group": "Cmmm", "property": "relaxed structure and formation energy", "method": {"name": "r²SCAN+U (U = 1.7 eV on Mn and 1 eV on uranium)", "program": "dft", "known_error": "On oxides and halides of Ce and uranium in our tests, it missed measured formation enthalpies by 0.04 eV per atom on average."}, "notes": ["A learned potential took the relaxation's first steps, and DFT finished it. No distortion of lower symmetry was looked for, except any that an order of spins or orbitals brings, so the crystal may be unstable against one.", "The values with spin–orbit coupling rest on a further run, with no atom moved and the spins started along c. All the others leave it out.", "The hull is built from a list of measured and predicted phases of these elements, in the same method. Most of those were relaxed by a learned potential and then loosely by DFT, which in a few left the potential's cell as it was.", "The energies of the metals with a U, and of O₂, F₂ and Cl₂, each have a shift that is fitted to measured formation enthalpies.", "A label such as O1 counts that element's sites, in the structure's order.", "Our list of phases has no other structure of this formula, so none was compared.", "Uranium has no stable isotope, so this crystal is radioactive.", "Its gap is called direct or indirect in the zone of the magnetic cell, which is twice as large as the crystal's primitive cell and folds its bands.", "The formation energy isn't corrected for spin–orbit coupling.", "In our tests on oxides, the gap in r²SCAN with a U missed measured ones by 0.5 eV on average, and was about as often too wide as too narrow.", "With spin–orbit coupling a gap in r²SCAN+U is usually too narrow, so it needn't be nearer the real one than the gap without.", "r²SCAN+U can choose the wrong magnetic order, or give one to a crystal that really has none."], "values": {"formation_energy_eV_per_atom": -3.118, "energy_above_hull_meV_per_atom": 64, "band_gap_eV": 1.71, "gap_is_direct": false, "least_direct_gap_eV": 1.82, "density_g_per_cm3": 5.94, "volume_Å3_per_atom": 11.91, "magnetic_order": "antiferromagnetic", "kind_of_order_is_decided_in_this_method": true, "net_moment_μB_per_formula_unit": 0.0, "band_gap_with_spin_orbit_eV": 1.59, "dimensions_of_bonding": 3, "is_polar": false, "nearest_neighbours_Å": {"Mn–O": 1.9, "U–O": 2.02, "Sc–O": 2.03}, "neighbours": {"Mn": "6 O (2 at 1.90 and 4 at 1.94 Å) [MnO₆ octahedron, angles 81 to 99°]", "Sc": "6 O (2 at 2.03 and 4 at 2.14 Å) [ScO₆ octahedron, angles 74 to 99°]", "U": "6 O (2 at 2.02 and 4 at 2.12 Å) [UO₆ octahedron, angles 73 to 107°]", "O1": "1 Mn at 1.90 Å and 2 Sc at 2.03 Å", "O2": "1 U at 2.02 Å and 2 Sc at 2.14 Å", "O3": "1 Mn at 1.94 Å, 1 U at 2.12 Å and 1 Sc at 2.14 Å"}, "shortest_distances_of_other_pairs_Å": {"Sc–Sc": 2.93, "Mn–U": 3.18, "Mn–Sc": 3.61, "Sc–U": 3.72}, "lowest_mixture_of_other_formulas": [{"formula": "Mn2Sc2O7", "space_group": "Fd-3m", "share_of_atoms": 0.458, "formation_energy_eV_per_atom": -2.83, "structure_is_from": "the Materials Project"}, {"formula": "Sc2UO6", "space_group": "P4_2/mnm", "share_of_atoms": 0.375, "formation_energy_eV_per_atom": -3.627, "structure_is_from": "Alexandria"}, {"formula": "UO3", "space_group": "I4/mmm", "share_of_atoms": 0.167, "formation_energy_eV_per_atom": -3.15, "structure_is_from": "our own calculations"}], "energy_above_that_mixture_meV_per_atom": 64}, "structure": {"cell": {"a": 6.606, "b": 6.807, "c": 6.357}, "sites": [["Mn", "2a", 0, 0, 0], ["Sc", "4l", 0, 0.5, 0.2308], ["U", "2d", 0, 0, 0.5], ["O", "4g", 0.2874, 0, 0], ["O", "4h", 0.3053, 0, 0.5], ["O", "8n", 0, 0.1851, 0.2325]], "relaxed_in": "r²SCAN+U (U = 1.7 eV on Mn and 1 eV on uranium)", "before_relaxation": {"source": "a calculated one from the Alexandria database", "space_group": "Cmmm", "cell": {"a": 6.678, "b": 6.901, "c": 6.406}, "sites": [["Mn", "2a", 0, 0, 0], ["Sc", "4l", 0, 0.5, 0.232], ["U", "2d", 0, 0, 0.5], ["O", "4g", 0.2898, 0, 0], ["O", "4h", 0.3048, 0, 0.5], ["O", "8n", 0, 0.1852, 0.2355]]}}, "notes_on_the_results": {"notes": ["Through its 6 O, Mn shares edges with 2 U, and corners with 8 Sc. Through its 6 O, Sc shares edges with 2 Sc, and corners with 4 Mn and 4 U. Through its 6 O, U shares edges with 2 Mn, and corners with 8 Sc.", "The formation energy is relative to Mn's fitted energy, hcp Sc (ferromagnetic in r²SCAN, unlike the real metal; the moments lower that metal by about 40 meV per Sc atom), uranium's fitted energy and O₂'s fitted energy.", "Occupations of the d and f shells' natural orbitals, out of 1 for each spin, with U = 1.7 eV on Mn and 1 eV on uranium: Mn, majority 0.99 × 3, 0.48, 0.47 and minority 0.32, 0.31, 0.14, 0.12, 0.11; U, majority 0.34, 0.29, 0.26, 0.15, 0.13, 0.10, 0.02 and minority 0.33, 0.29, 0.22, 0.15, 0.13, 0.10, 0.02."]}, "run_times": {"relaxation_and_ground_state": ["The learned potential PET-OMat, first guess at the structure, which DFT may not use (12 atoms): 13 s on 4 vCPUs (AMD EPYC).", "r²SCAN+U single point, 10 runs: from 9 s (12 atoms, 72 k-points, light settings) to 48 s (12 atoms, 256 k-points, spin-polarised) on 4 vCPUs (Intel Xeon), summing to 4.0 min.", "r²SCAN+U single point (24 atoms, 128 k-points, spin-polarised): 49 s on 16 vCPUs (Intel Xeon).", "r²SCAN+U relaxation (12 atoms, 72 k-points, spin-polarised, 7 steps): 87 s on 16 vCPUs (Intel Xeon).", "r²SCAN+U single point with band energies, 3 runs (24 atoms, spin-polarised): from 17 s (24 k-points, bands at 13 k-points) to 62 s (128 k-points, bands at 102 k-points) on 16 vCPUs (Intel Xeon), summing to 1.8 min.", "r²SCAN+U+SOC single point with band energies, 2 runs (24 atoms, 24 k-points): 2.1 min (bands at 13 k-points) and 20 min (with a search for the band edges over many further k-points) on 16 vCPUs (Intel Xeon).", "Together these used 7.3 vCPU-hours."]}}